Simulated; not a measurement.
{"formula": "NiSi(BO3)2", "space_group": "R-3", "property": "relaxed structure and formation energy", "method": {"name": "r²SCAN+U (U = 2.4 eV on Ni)", "program": "dft", "known_error": "On oxides and halides with a U in our tests, it missed measured formation enthalpies by 0.03 eV per atom and volumes by 1% on average. Its competing phases and elements may have used any of our builds. Put on one zero, their energies agreed within 0.13 meV per atom in nine of ten, but about one magnetic run in fifty ended in another state."}, "notes": ["A learned potential took the relaxation's first steps, and DFT finished it. No distortion of lower symmetry was looked for, except any that an order of spins or orbitals brings, so the crystal may be unstable against one.", "The hull is built from a list of measured and predicted phases of these elements, in the same method. Most of those were relaxed by a learned potential and then loosely by DFT, which in a few left the potential's cell as it was.", "The energies of the metals with a U, and of O₂, F₂ and Cl₂, each have a shift that is fitted to measured formation enthalpies.", "Our list of phases has no other structure of this formula, so none was compared.", "In our tests on oxides of divalent Mn or Ni, the gap in r²SCAN with a U was mostly too narrow, by up to 1.8 eV.", "r²SCAN+U can choose the wrong magnetic order, or give one to a crystal that really has none."], "caution": "Some of these results are doubtful; see the notes after them.", "structure": {"cell": {"a": 4.482, "c": 13.926}, "sites": [["Ni", "3a", 0, 0, 0], ["Si", "3b", 0, 0, 0.5], ["B", "6c", 0, 0, 0.2403], ["O", "18f", 0.0107, 0.3787, 0.9086]], "relaxed_in": "r²SCAN+U (U = 2.4 eV on Ni)", "before_relaxation": {"source": "a calculated one from the Alexandria database", "space_group": "R-3", "cell": {"a": 4.522, "c": 14.094}, "sites": [["Ni", "3a", 0, 0, 0], ["Si", "3b", 0, 0, 0.5], ["B", "6c", 0, 0, 0.2398], ["O", "18f", 0.0112, 0.3794, 0.9084]]}}, "values": {"formation_energy_eV_per_atom": -2.47, "energy_above_hull_meV_per_atom": 47, "band_gap_eV": 4.49, "gap_is_direct": false, "least_direct_gap_eV": 4.63, "density_g_per_cm3": 4.2, "volume_Å3_per_atom": 8.08, "magnetic_order": "ferromagnetic", "kind_of_order_is_decided_in_this_method": false, "net_moment_μB_per_formula_unit": 2.0, "dimensions_of_bonding": 3, "is_polar": false, "nearest_neighbours_Å": {"B–O": 1.38, "Si–O": 1.79, "Ni–O": 2.1}, "neighbours": {"Ni": "6 O at 2.10 Å [NiO₆ octahedron]", "Si": "6 O at 1.79 Å [SiO₆ octahedron]", "B": "3 O at 1.38 Å", "O": "1 B at 1.38 Å, 1 Si at 1.79 Å (B–O–Si 123°) and 1 Ni at 2.10 Å"}, "shortest_distances_of_other_pairs_Å": {"Ni–Si": 3.48}, "lowest_mixture_of_other_formulas": [{"formula": "NiB2O4", "space_group": "C2/c", "share_of_atoms": 0.7, "formation_energy_eV_per_atom": -2.258, "structure_is_from": "the Materials Project"}, {"formula": "SiO2", "space_group": "P3_221", "share_of_atoms": 0.3, "formation_energy_eV_per_atom": -3.12, "structure_is_from": "the Materials Project"}], "energy_above_that_mixture_meV_per_atom": 47}, "notes_on_the_results": {"notes": ["The lowest orders that were compared lie within 1 meV per magnetic atom of each other, so in this method the crystal would order only below about 10 K, if at all, unless other pairs of spins couple more strongly.", "Through its 6 O, Ni shares corners with 6 Si and 6 B. Through its 6 O, Si shares corners with 6 Ni and 6 B. Through its 3 O, B shares corners with 3 Ni and 3 Si.", "The formation energy is relative to Ni's fitted energy, diamond Si, α-rhombohedral B and O₂'s fitted energy.", "The magnetic order is undecided, since the lowest states are too close to rank with confidence.", "The gap depends on the order: in r²SCAN+U and on the same k-points, another state, with opposed spins and no net moment, has a gap that is 0.08 eV wider.", "Occupations of the d shells' natural orbitals, out of 1 for each spin, with U = 2.4 eV on Ni: Ni, majority 1.00 × 5 and minority 1.00 × 3, 0.12 × 2.", "The band gap runs from the top of the valence bands at the zone-boundary point k = (0, 0.5, 1) in the majority spin to the bottom of the conduction bands at a point near k = (0.38, −0.29, 0.33) in the other. The least direct gap within one spin lies at the zone-boundary point k = (0.5, 0, 0.5). Here k is in the reciprocal axes of the conventional cell."]}, "run_times": {"relaxation_and_ground_state": ["The learned potential PET-OMat, first guess at the structure, which DFT may not use (10 atoms): 12 s on 4 vCPUs (AMD EPYC).", "r²SCAN+U single point, 7 runs: from 5 s (10 atoms, 81 k-points, light settings) to 12 s (10 atoms, 100 k-points, spin-polarised) on 4 vCPUs (AMD EPYC), summing to 63 s.", "r²SCAN+U single point, 5 runs (spin-polarised): from 6 s (20 atoms, 54 k-points, light settings) to 32 s (20 atoms, 392 k-points) on 16 vCPUs (AMD EPYC), summing to 66 s.", "r²SCAN+U relaxation (10 atoms, 100 k-points, spin-polarised, 6 steps): 12 s on 4 vCPUs (AMD EPYC).", "r²SCAN+U single point with band energies, 3 runs (10 atoms, 784 k-points, spin-polarised): from 9 s (bands at 19 k-points) to 16 s (bands at 95 k-points) on 16 vCPUs (AMD EPYC), summing to 36 s.", "Together these used 33 vCPU-minutes."]}}